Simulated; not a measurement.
{"formula": "Sc6Ag3Zn", "space_group": "P2_1/m", "property": "electric field gradients and quadrupole couplings", "method": {"name": "r²SCAN", "program": "dft", "known_error": "In our tests on 74 crystals, 83 quadrupole couplings of various elements lay typically 10% from the measured ones, and within 25% four times in five, though small ones can be far off."}, "notes": ["The gradients are for atoms at rest. Vzz is the tensor's principal value of largest size. A coupling is the size of eQVzz/h, for the isotope's tabulated quadrupole moment Q (Stone, IAEA, INDC(NDS)-0833, 2021). A site's number counts its element's sites in the structure's order."], "caution": "Some of these results are doubtful; see the notes after them.", "structure": {"cell": {"a": 8.268, "b": 4.884, "c": 10.778, "beta": 109.72}, "sites": [["Sc", "2e", 0.0141, 0.25, 0.4043], ["Sc", "2e", 0.2549, 0.25, 0.0067], ["Sc", "2e", 0.3791, 0.25, 0.3454], ["Sc", "2e", 0.3791, 0.25, 0.6291], ["Sc", "2e", 0.6481, 0.25, 0.1747], ["Sc", "2e", 0.835, 0.25, 0.8197], ["Ag", "2e", 0.1108, 0.25, 0.7268], ["Ag", "2e", 0.7319, 0.25, 0.5307], ["Ag", "2e", 0.9667, 0.25, 0.1213], ["Zn", "2e", 0.5503, 0.25, 0.8984]], "relaxed_in": "r²SCAN", "starting_structure": "a calculated one from the Alexandria database"}, "values": {"sites": {"Sc1": {"Vzz_1e21_V_per_m2": -1.08, "asymmetry": 0.46, "Vzz_axis": "along b", "isotope": "45Sc", "quadrupole_coupling_size_MHz": 5.74, "highest_NQR_line_MHz": 1.2}, "Sc2": {"Vzz_1e21_V_per_m2": 1.07, "asymmetry": 0.64, "Vzz_axis": "at 77° to its shortest bond (to Ag)", "isotope": "45Sc", "quadrupole_coupling_size_MHz": 5.68, "highest_NQR_line_MHz": 1.16}, "Sc3": {"Vzz_1e21_V_per_m2": -0.95, "asymmetry": 1.0, "isotope": "45Sc", "quadrupole_coupling_size_MHz": 5.04, "highest_NQR_line_MHz": 0.965}, "Sc4": {"Vzz_1e21_V_per_m2": -0.7, "asymmetry": 0.63, "Vzz_axis": "at 75° to its shortest bond (to Ag)", "isotope": "45Sc", "quadrupole_coupling_size_MHz": 3.72, "highest_NQR_line_MHz": 0.763}, "Sc5": {"Vzz_1e21_V_per_m2": 1.38, "asymmetry": 0.69, "Vzz_axis": "at 34° to its shortest bond (to Zn)", "isotope": "45Sc", "quadrupole_coupling_size_MHz": 7.34, "highest_NQR_line_MHz": 1.49}, "Sc6": {"Vzz_1e21_V_per_m2": -0.87, "asymmetry": 0.13, "Vzz_axis": "at 19° to its shortest bond (to Zn)", "isotope": "45Sc", "quadrupole_coupling_size_MHz": 4.64, "highest_NQR_line_MHz": 0.993}, "Ag1": {"Vzz_1e21_V_per_m2": 7.58, "asymmetry": 0.05}, "Ag2": {"Vzz_1e21_V_per_m2": -4.82, "asymmetry": 0.68}, "Ag3": {"Vzz_1e21_V_per_m2": -3.07, "asymmetry": 0.34}, "Zn": {"Vzz_1e21_V_per_m2": 2.61, "asymmetry": 0.55, "isotope": "67Zn", "quadrupole_coupling_size_MHz": 7.71, "highest_NQR_line_MHz": 2.2}}}, "ground_state": {"method": "r²SCAN", "program": "dft", "energy_above_hull_meV_per_atom": 51, "magnetic_order": "none"}, "notes_on_the_results": {"notes": ["At Ag1, Ag2, Ag3 and Zn, a coarser mesh of k-points may change the gradient by up to a quarter, or by 0.04 × 10²¹ V/m² where it is small.", "Where the asymmetry is near 1, Vzz's sign and axis say little."]}, "run_times": {"this_property": ["r²SCAN single point with electric field gradients, 2 runs (20 atoms): 29 s (200 k-points) and 77 s (432 k-points) on 16 vCPUs (Intel Xeon)."]}}